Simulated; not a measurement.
{"formula": "Y2Te3", "space_group": "R-3m", "property": "effective masses", "method": {"name": "r²SCAN+rVV10 without spin–orbit coupling or phonons, as the bare bands' conductivity masses, averaged over each edge's carriers at 300 K", "program": "The DFT code and BoltzTraP2 26.3.1", "known_error": "In our tests against HSE06 with spin–orbit coupling, r²SCAN's mean masses were 8% off for the electrons of 12 semiconductors and 13% off for the holes of nine, which were mostly too light."}, "notes": ["A carrier's mass is the harmonic mean over directions.", "The distance to the next band is the least at one k-point, among the states within 0.1 eV of the edge.", "Spin–orbit coupling on its heavy atoms can change the masses markedly.", "Coordinates of k are in the reciprocal axes of the conventional cell.", "The remaining notes are on the crystal's structure and ground state.", "The gap in r²SCAN+rVV10 is typically 20 to 30% too narrow, by our tests.", "With spin–orbit coupling a gap in r²SCAN+rVV10 is usually too narrow, so it needn't be nearer the real one than the gap without."], "caution": "The crystal's structure or ground state is in some doubt; see the notes after the results.", "values": {"electron_mass_mₑ": 0.48, "electron_masses_by_direction_mₑ": {"in the ab plane": 0.42, "along c": 0.7}, "electron_density_of_states_mass_mₑ": 1.5, "effective_density_of_conduction_states_at_300_K_per_cm3": 4.4e+19, "conduction_bottom_at": "zone-boundary point k = (0.5, 0, 0.5)", "distance_to_the_next_conduction_band_eV": 1.0, "hole_mass_mₑ": 0.64, "hole_masses_by_direction_mₑ": {"in the ab plane": 1.5, "along c": 0.29}, "hole_density_of_states_mass_mₑ": 1.7, "effective_density_of_valence_states_at_300_K_per_cm3": 5.6e+19, "valence_top_at": "near k = (0.03, 0.03, 0)", "distance_to_the_next_valence_band_eV": 0.08}, "structure": {"cell": {"a": 4.365, "c": 31.413}, "sites": [["Y", "6c", 0, 0, 0.3969], ["Te", "3a", 0, 0, 0], ["Te", "6c", 0, 0, 0.2196]], "relaxed_in": "r²SCAN+rVV10", "starting_structure": "a calculated one from the Alexandria database"}, "ground_state": {"method": "r²SCAN+rVV10", "program": "dft", "energy_above_hull_meV_per_atom": 74, "magnetic_order": "none"}, "notes_on_the_results": {"notes": ["The remaining notes are on the crystal's structure and ground state.", "The crystal lies 74 meV per atom above another structure of this formula, one from the Materials Project in space group Fddd."]}, "run_times": {"this_property": ["r²SCAN+rVV10 single point with band energies, 2 runs (5 atoms, 64 k-points): 6 s (bands at 1 k-point) and 12 s (bands at 48 k-points) on 4 vCPUs (Intel Xeon).", "r²SCAN+rVV10 single point with band energies, 5 runs (5 atoms, 64 k-points): from 5 s (bands at 258 k-points) to 13 s (bands at 320 k-points) on 16 vCPUs, summing to 34 s.", "BoltzTraP2, band interpolation and Boltzmann transport (5 atoms, 4 bands, 730 irreducible k-points): 32 s on 4 vCPUs (Intel Xeon).", "Together these used 12 vCPU-minutes."]}}